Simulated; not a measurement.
{"formula": "SrAu2F8", "space_group": "I422", "property": "elastic stiffness", "method": {"name": "r²SCAN, from the stresses under strains of about 1% with the atoms relaxed, at 0 K", "program": "dft", "known_error": "In our tests of r²SCAN on semiconductors and insulators without moments, the bulk modulus was typically 6% from the measured one (167 crystals), and the shear modulus 4%, mostly too high (57)."}, "notes": ["The constants are the independent ones, in Voigt's notation, with x along a and y in the plane of a and b.", "The first three moduli are a polycrystal's, as Hill's means of Reuss's and Voigt's bounds, and they give the sound speeds and the Debye temperature. The hydrostatic bulk modulus is a single crystal's, in the limit of zero pressure. The minimum conductivity is Cahill's estimate of what vibrations alone would carry in the same solid fully disordered, at high temperature, and isn't the crystal's.", "An elastically stable crystal can still have unstable vibrations.", "The values leave out spin–orbit coupling.", "The remaining notes are on the crystal's structure and ground state.", "In our tests on compounds of Rh, Ir, Pd, Pt or Au with oxygen or a halogen, the gap in r²SCAN was typically 30 to 50% narrower than HSE06's, which may itself be too wide."], "caution": "The crystal's structure or ground state is in some doubt; see the notes after the results.", "structure": {"cell": {"a": 5.729, "c": 11.086}, "sites": [["Sr", "2a", 0, 0, 0], ["Au", "4d", 0, 0.5, 0.25], ["F", "16k", 0.164, 0.3244, 0.8726]], "relaxed_in": "r²SCAN", "starting_structure": "a calculated one, made by putting other elements into a structure from the Materials Project or the Crystallography Open Database and relaxing it with the learned potential PET-OMat"}, "values": {"bulk_modulus_GPa": 32.2, "shear_modulus_GPa": 12.9, "young_modulus_GPa": 34.1, "poisson_ratio": 0.32, "elastically_stable": true, "elastic_constants_GPa": {"C11": 40.5, "C12": 25.8, "C13": 26.3, "C33": 55.5, "C44": 15.7, "C66": 16.8}, "density_g_per_cm3": 5.78, "hydrostatic_bulk_modulus_GPa": 31.8, "bulk_modulus_bounds_GPa": [31.8, 32.6], "shear_modulus_bounds_GPa": [12.3, 13.5], "universal_anisotropy_index": 0.53, "bulk_over_shear_modulus": 2.5, "young_moduli_along_x_y_z_GPa": [21.7, 21.7, 34.6], "linear_compressibilities_along_x_y_z_per_TPa": [12.7, 12.7, 5.97], "longitudinal_sound_speed_km_per_s": 2.92, "transverse_sound_speed_km_per_s": 1.49, "mean_sound_speed_km_per_s": 1.67, "debye_temperature_K": 195, "minimum_lattice_thermal_conductivity_W_per_m_K": 0.51}, "ground_state": {"method": "r²SCAN", "program": "dft", "energy_above_hull_meV_per_atom": 7, "magnetic_order": "none"}, "notes_on_the_results": {"notes": ["The remaining notes are on the crystal's structure and ground state.", "The crystal lies 7 meV per atom above another structure of this formula, one built by analogy with a form of BaAu₂F₈, in space group I-4."]}, "run_times": {"this_property": ["r²SCAN relaxation in a fixed cell for the elastic constants, 4 runs (11 atoms, 5×5×5 k-mesh, 4 steps): 11 to 20 s each on 16 vCPUs (AMD EPYC), summing to 58 s.", "r²SCAN relaxation in a fixed cell for the elastic constants (11 atoms, 5×5×5 k-mesh, 2 steps): 16 s on 4 vCPUs (AMD EPYC).", "Together these used 17 vCPU-minutes."]}}